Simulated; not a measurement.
{"material": "amorphous Si₇₁H₁₉O₁₀ at 2.207 g/cm³", "nominal_atomic_percent": {"H": 19.0, "O": 10.0, "Si": 71.0}, "how_its_cells_were_made": "Learned potentials (NEPs) cooled 6 melts of about 116 atoms (starting temperature 2500 to 3100 K) at 5.4 to 110 K/ps, at the stated density. Of several coolings of each, the amorphous one of lowest energy was annealed by the learned potential PET-MAD. The amorphous ones were 6 from NEP89. VASP, in r²SCAN+rVV10 without spin, then relaxed each glass's atoms at 0 K. Springs hindered gas molecules from forming while it was hot, and O from bonding to C or H. The density is an input. So fast a quench leaves far more dangling bonds than a real film has, and the composition may really crystallise or unmix.", "cell": "Number 5 of 6. One cell's values scatter about the glass's.", "atoms_in_the_cell": {"H": 22, "O": 12, "Si": 83}, "structure": {"method": "A learned potential's quench, last relaxed in r²SCAN+rVV10 by our DFT code.", "cubic_cell_side_angstrom": 12.418, "positions_angstrom": {"H": [[7.59, 5.01, 9.36], [10.16, 3.31, 6.83], [3.18, 7.45, 0.11], [9.75, 4.74, 2.07], [4.53, 9.82, 2.34], [7.61, 7.22, 9.24], [8.56, 2.25, 8.74], [1.26, 6.04, 1.35], [0.63, 6.32, 11.11], [4.43, 10.68, 8.25], [6.31, 2.14, 9.24], [0.78, 6.54, 6.59], [6.66, 12.31, 10.53], [5.08, 1.58, 7.47], [11.37, 6.48, 1.97], [8.97, 2.84, 10.81], [9.71, 7.05, 8.71], [0.63, 7.18, 3.28], [1.07, 11.55, 9.51], [12.01, 10.07, 9.67], [2.24, 3.91, 9.7], [10.28, 9.24, 10.43]], "O": [[1.88, 4.38, 12.17], [12.32, 12.37, 11.59], [0.21, 2.33, 11.84], [11.87, 4.46, 0.65], [10.61, 2.97, 9.03], [0.21, 1.37, 9.3], [10.0, 5.21, 10.11], [10.72, 0.79, 7.53], [0.01, 4.34, 10.37], [10.26, 0.59, 10.08], [11.8, 5.05, 8.04], [2.34, 1.14, 10.85]], "Si": [[9.44, 1.7, 4.46], [4.82, 3.95, 11.55], [6.1, 12.11, 5.36], [5.92, 9.47, 0.15], [9.32, 3.69, 5.67], [5.54, 0.4, 11.38], [7.81, 12.01, 2.01], [6.81, 5.26, 8.12], [7.13, 3.58, 6.58], [1.62, 9.22, 6.35], [3.74, 1.82, 8.07], [3.55, 0.33, 9.96], [5.35, 8.72, 2.95], [11.76, 11.46, 2.24], [0.53, 2.03, 3.22], [2.19, 1.54, 1.55], [2.43, 4.14, 4.87], [4.17, 0.64, 2.47], [2.64, 1.97, 5.91], [2.31, 10.25, 12.29], [10.81, 0.51, 5.92], [9.76, 10.1, 11.52], [11.03, 1.43, 8.94], [10.86, 1.18, 2.65], [4.37, 7.85, 11.72], [3.44, 4.89, 2.8], [0.53, 8.78, 0.43], [6.84, 6.74, 6.3], [7.41, 10.34, 8.67], [9.37, 8.54, 2.47], [0.78, 10.16, 3.53], [3.87, 0.2, 4.78], [5.3, 9.46, 8.27], [7.28, 1.84, 8.13], [5.91, 2.28, 2.36], [10.54, 12.25, 11.49], [7.19, 8.07, 1.65], [3.69, 3.73, 9.47], [2.26, 10.77, 9.97], [10.86, 9.64, 1.08], [11.18, 4.42, 9.37], [10.64, 7.9, 7.92], [6.9, 5.79, 1.38], [1.99, 11.25, 5.15], [5.8, 4.94, 5.22], [3.48, 7.27, 3.12], [0.38, 3.93, 11.87], [1.0, 11.99, 0.68], [6.51, 9.87, 4.64], [4.49, 5.63, 8.42], [3.04, 3.72, 0.73], [8.44, 8.17, 5.58], [12.0, 7.34, 11.34], [0.01, 5.46, 1.88], [3.27, 7.76, 5.41], [2.05, 8.85, 8.66], [10.15, 10.75, 5.59], [0.27, 4.28, 3.9], [7.73, 7.31, 10.73], [10.81, 5.32, 4.92], [8.53, 2.82, 12.23], [9.46, 0.93, 0.83], [7.55, 12.18, 7.19], [3.71, 5.59, 6.18], [10.33, 7.52, 4.32], [9.79, 6.26, 11.39], [5.87, 6.07, 11.75], [4.02, 7.78, 9.37], [7.3, 1.02, 3.79], [1.44, 8.19, 2.48], [12.26, 8.62, 9.42], [5.71, 4.52, 2.95], [8.67, 10.41, 3.66], [11.77, 6.18, 6.85], [9.14, 9.55, 7.29], [11.88, 9.17, 5.18], [7.56, 9.67, 10.94], [5.56, 11.63, 1.0], [5.35, 8.53, 6.19], [0.68, 0.82, 5.29], [0.74, 1.21, 10.81], [6.27, 2.37, 12.4], [8.98, 4.91, 0.8]]}}, "density": {"method": "It's an input.", "g_per_cm3": 2.21}, "pressure": {"method": "The static pressure at that density, in r²SCAN+rVV10 by our DFT code.", "known_error": "It was within 1.5 GPa of VASP's in 19 films. It depends on the quench, and isn't a prediction of a deposited film's stress.", "gpa": 1.7}, "thermal_conductivity": {"method": "Calculated by the harmonic theory of Allen and Feldman, in r²SCAN+rVV10 without spin, by our plane-wave PAW DFT code. That relaxed the cell's atoms again at its volume, to 0.003 eV/Å, and found its force constants by perturbation theory, at 500 eV and the k-point (¼, ¼, ¼). They were interpolated to 4×4×4 wavevectors. The long-ranged forces of the Born charges are left out in this cell, where the filled and empty levels at that k-point, which may be a defect's, lie within 0.5 eV, and the levels there are smeared by 0.05 eV. A mode's diffusivity sums its couplings to the others by the heat flux, and we gave that sum's delta function a Gaussian's standard deviation of 1.1 meV, which is four spacings of the lower half of the modes. The modes have Bose–Einstein statistics, and the structure is frozen at every temperature. Anharmonicity, the long free paths of sound waves, any electrons' heat and a film's interfaces are left out.", "known_error": "It failed its check, and can read far too low. For 17 films of silicon nitride, silicon and carbon at room temperature, it gave a median 0.7 of the measured value, and 0.4 to 1.0 for eight in ten. It told them apart no better than one constant does. Hydrogenated silicon came out at a third of the measured value, and a bulk diamond-like carbon at under a tenth. Three carbon films read 0.8 to 1.5 at room temperature, and 0.4 to 0.9 at 100 K.", "cautions": ["Some of these results are doubtful; see the notes after them."], "at_300_k_w_per_m_k": 0.625, "along_x_y_and_z_at_300_k_w_per_m_k": [0.604, 0.641, 0.631], "by_temperature_w_per_m_k": {"100 K": 0.376, "150 K": 0.49, "200 K": 0.558, "250 K": 0.599, "300 K": 0.625, "400 K": 0.655, "500 K": 0.671, "600 K": 0.679}, "notes_on_the_results": {"cautions": ["In this cell, halving or doubling the Gaussian changes the value at 100 K by 10%."]}}, "run_times": ["r²SCAN+rVV10 relaxation, perturbation theory and Allen–Feldman sums in our DFT code (117 atoms): 1,900 s on 16 vCPUs (AMD EPYC)."]}